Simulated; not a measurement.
{"formula": "Sr2LaCu2GaO7", "space_group": "Ima2", "property": "surface energy and band edges", "of": {"face": "(6 1 1)", "terminations": ["half a plane of O, with O at 0.14 Å, 2 O at 0.25 Å and O at 0.40 Å beneath it as cut", "half a plane of O, with 3 O at 0.25 Å beneath it as cut"]}, "method": {"name": "r²SCAN on a slab", "program": "dft"}, "notes": ["The cut leaves half of one plane on each side, and a face that ends in a whole plane can have very different values.", "The slab's two sides differ, so its energy and stress are their means, and any pair of numbers is in the order of the terminations.", "The slab is bare and stoichiometric. A learned potential (PET-OMat) chose its cut.", "The remaining notes are on the crystal's structure and ground state.", "r²SCAN can choose the wrong magnetic order, or give one to a crystal that really has none."], "caution": "Some of these results are doubtful; see the notes after them.", "values": {"mean_surface_energy_J_per_m2": null, "ionisation_energy_eV": null, "electron_affinity_eV": null}, "structure": {"cell": {"a": 23.091, "b": 5.568, "c": 5.45}, "sites": [["Sr", "8c", 0.1532, 0.0179, 0], ["La", "4a", 0, 0, 0.0038], ["Cu", "8c", 0.078, 0.5012, 0.0041], ["Ga", "4b", 0.25, 0.5707, 0.9656], ["O", "4b", 0.25, 0.6263, 0.6219], ["O", "8c", 0.0679, 0.2481, 0.2528], ["O", "8c", 0.071, 0.7502, 0.7547], ["O", "8c", 0.1777, 0.0481, 0.5291]], "relaxed_in": "r²SCAN", "starting_structure": "a calculated one from the Materials Project", "slab": {"atoms": 156, "thickness_A": 16.4, "surface_cell": {"a": 7.79, "b": 16.43, "gamma": 90.9}}}, "ground_state": {"method": "r²SCAN", "program": "dft", "energy_above_hull_meV_per_atom": 0, "magnetic_order": "antiferromagnetic"}, "notes_on_the_results": {"notes": ["As cut, the slab has an electric field inside, from a polar cut or from charge that passes between its sides, and it wasn't relaxed. Another termination of this face needn't have one. Such a field tilts a slab's levels, and makes its energy depend on its thickness. So its figures are unreliable, and none is given as a value.", "The cut breaks 15.6 Sr–O (2.47 to 2.94 Å), 6.3 Cu–O (1.95 to 2.32 Å), 3.1 La–O (2.49 to 2.55 Å) and 0.8 Ga–O (1.89 Å) bonds per nm², besides 1.6 Sr–O (3.21 Å) contacts, for the two new faces together.", "The remaining notes are on the crystal's structure and ground state.", "Without a U, the gap in r²SCAN of a compound with moments on an open d shell can be several times too narrow."], "on_the_method": {"known_error": "None applies, since it gives no value."}}, "run_times": {"this_property": ["The learned potential PET-OMat, first guess at the structure, which DFT may not use (26 atoms): 16 s on 4 vCPUs (Intel Xeon).", "The learned potential PET-OMat, screening and relaxations of candidate slabs, 5 runs: from 70 s (at most 96 atoms, 1 face) to 4.3 min (at most 200 atoms, 6 faces) on 16 vCPUs, summing to 12 min.", "r²SCAN single point, 24 runs (spin-polarised): from 43 s (26 atoms, 96 k-points) to 16 min (130 atoms, 12 k-points, cell with vacuum) on 16 vCPUs, summing to 2.4 h.", "r²SCAN single point, 7 runs (spin-polarised, cell with vacuum): from 12 min (130 atoms, 40 k-points) to 45 min (156 atoms, 28 k-points) on 32 vCPUs, summing to 2.4 h.", "r²SCAN single point (26 atoms, 9 k-points, spin-polarised, cell with vacuum): 37 s on 4 vCPUs (AMD EPYC).", "r²SCAN relaxation in a fixed cell, 8 runs (spin-polarised, cell with vacuum): from 40 s (26 atoms, 20 k-points, 5 steps) to 13 min (104 atoms, 15 k-points, 5 steps) on 16 vCPUs (AMD EPYC), summing to 38 min.", "r²SCAN relaxation in a fixed cell, 3 runs (spin-polarised, cell with vacuum): from 10 min (130 atoms, 21 k-points, 6 steps) to 19 min (156 atoms, 15 k-points, 7 steps) on 32 vCPUs (AMD EPYC), summing to 41 min.", "HSE06 single point with band energies (26 atoms, 25 k-points, bands at 5 k-points, spin-polarised): 2.6 min on 16 vCPUs (AMD EPYC).", "r²SCAN single point with band energies (26 atoms, 25 k-points, bands at 1 k-point, spin-polarised): 56 s on 4 vCPUs (AMD EPYC).", "r²SCAN single point with band energies, 2 runs (spin-polarised): 27 s (26 atoms, 64 k-points, bands at 1 k-point) and 3.4 min (52 atoms, 36 k-points, bands at 38 k-points, cell with vacuum) on 16 vCPUs (AMD EPYC).", "HSE06 single point (104 atoms, 6 k-points, spin-polarised, cell with vacuum): 24 min on 32 vCPUs (Intel Xeon).", "HSE06 single point, 3 runs (spin-polarised, cell with vacuum): from 2.1 min (26 atoms, 9 k-points) to 31 min (78 atoms, 8 k-points) on 16 vCPUs (AMD EPYC), summing to 63 min.", "Together these used 182 vCPU-hours.", "These runs were for 7 cuts of its faces together."]}}